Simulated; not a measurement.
{"series": "TaI5* → TaI4* + I* on Al₃Ta(110)", "what_changes": "the layer that covers the face", "about": "These values are gathered from the members' own records, and the series may have further members that aren't given here. A pair of members is compared in the methods that have both. The methods disagree on it if two put it in opposite orders, each by more than any stated margin, and it's otherwise too close to tell if one is within that margin. Signs are counted likewise. A percentage is null where the mean size is within the margin. Agreement between methods doesn't show that they're right.", "quantities": [{"quantity": "the top above the free molecule, in eV", "methods_and_checks": ["Plane-wave PAW DFT. rev-vdW-DF2 made the structures and vibrations, from starts that learned potentials proposed, and r²SCAN+rVV10, optB88-vdW and RPBE are single points on those structures. optB88-vdW is close kin to rev-vdW-DF2, so their agreement shows little. RPBE has no dispersion, so it binds large fragments too weakly, to the slab and to each other. A star marks what is adsorbed. Energies are electronic, with no zero-point energy unless they say so. PET-MAD ran with D3 dispersion. A covered cell keeps its whole layer, and no barrier to getting through that is counted. Against 15 barriers of small molecules on Ru, Rh, Ir and NiAl, derived from measurements (three are those of functionals that match molecular beams, one of them RPBE), the mean absolute error was 0.41 eV (46% of the mean size) in rev-vdW-DF2, 0.50 (55%) in r²SCAN+rVV10, 0.35 (39%) in optB88-vdW and 0.16 (18%) in RPBE. On average rev-vdW-DF2 put the 7 from the gas 0.56 eV (77%) too low, the 5 splittings on the surface 0.29 eV (31%) too low and the 3 recombinations 0.28 eV (22%) too high. In rev-vdW-DF2, 29 differences between them of over 0.2 eV (0.87 on average) were 58% off, and 86% had the right sign. So rev-vdW-DF2 missed our pass mark (0.2 eV and 25%, with differences under 50% off and 85% right in sign). RPBE met it. Trends between faces are barely tested. No measured case had a halogen, a precursor or a large ligand, or was on Mo or a silicide. That check is of clean faces. Among spectators only two values were checked, water's binding among O on Ru and CO's barrier to burning among O on Rh (with 0.44 of a layer, against the measured 0.5), and the mean absolute error was 0.18 eV (20% of the mean size) in rev-vdW-DF2, 0.33 (37%) in r²SCAN+rVV10, 0.18 (21%) in optB88-vdW and 0.27 (30%) in RPBE. These are too few for a pass."], "members": [{"member": "none", "rev-vdW-DF2": -2.57, "r²SCAN+rVV10": -2.53, "optB88-vdW": -2.49, "RPBE": -0.83}, {"member": "CH3CH(CH2)CH3*, 5 in the cell, or 3.6 a nm² (CH3CH(CH2)CH3 is isobutyl, C4H9)", "note": "Its own record lists doubts. ", "rev-vdW-DF2": -0.51, "r²SCAN+rVV10": -0.67, "optB88-vdW": -0.82, "RPBE": 1.53}, {"member": "C2H5*, 7 in the cell, or 5.0 a nm²", "note": "Its own record lists doubts. ", "rev-vdW-DF2": -0.28, "r²SCAN+rVV10": -0.43, "optB88-vdW": -0.49, "RPBE": 1.45}, {"member": "I*, 8 in the cell, or 5.7 a nm²", "note": "In DFT a rough band between a minimum of the reactants and one of the products showed no saddle above both, so the top is the highest minimum on it. Its own record lists doubts. ", "r²SCAN+rVV10": -0.14, "optB88-vdW": -0.3, "RPBE": 1.13}, {"member": "CH3*, 10 in the cell, or 7.2 a nm²", "note": "On the lowest proposed path DFT couldn't converge this step's saddle, so the barrier is only an estimate, which may be too high or too low. Its own record lists doubts. ", "rev-vdW-DF2": -0.36, "r²SCAN+rVV10": -0.59, "optB88-vdW": -0.5, "RPBE": 1.03}, {"member": "Al*, 24 in the cell, or 17.2 a nm²", "note": "Its own record lists doubts.", "rev-vdW-DF2": -2.0, "r²SCAN+rVV10": -2.03, "optB88-vdW": -2.1, "RPBE": -0.33}, {"member": "H*, 24 in the cell, or 17.2 a nm²", "note": "Its own record lists doubts.", "rev-vdW-DF2": -1.87, "r²SCAN+rVV10": -2.12, "optB88-vdW": -1.99, "RPBE": -0.17}]}]}